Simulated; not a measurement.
{"formula": "Y2Fe3Ir2B4", "space_group": "Fmmm", "property": "Bader charges", "method": {"name": "r²SCAN, with Bader's analysis of the density", "program": "our DFT code", "known_error": "In our tests on over 100 crystals, our DFT code's and VASP's mean charges of an element differed by 0.01 e in the median, and by about 0.3 e at most, in perchlorates, where our DFT code's match a calculation with all the electrons."}, "notes": ["Sites are numbered by element in the order of the structure's list, and are given only where an element's atoms differ by 0.05 e or more.", "A Bader charge is not an oxidation state: in a salt it's usually smaller, and in an alloy it also counts how the atoms share the space.", "Our own script averages the atoms' charges, and gives any maximum of the density on a bond between two like atoms of a non-metal or metalloid to those atoms.", "Electrons between the atoms, as in an electride, count as an atom's unless the density has a maximum there.", "The values leave out spin–orbit coupling.", "The remaining notes are on the crystal's structure and ground state.", "r²SCAN puts the magnetic metals Cr, Fe and Co too low in energy beside many of their compounds, so one that has been made can seem unstable, most of all where that element is among its competing phases.", "r²SCAN can give a metal moments that are too large, or that the real one lacks, and can choose the wrong order."], "values": {"mean_charges_e": {"Y": 1.76, "Fe": 0.03, "Ir": -0.8, "B": -0.5}, "charges_of_unlike_sites_e": {"Fe1": 0.26, "Fe2": -0.09}, "mean_basin_volumes_Å3": {"Y": 13.7, "Fe": 11.5, "Ir": 17.9, "B": 9.5}}, "structure": {"cell": {"a": 5.378, "b": 9.117, "c": 11.092}, "sites": [["Y", "8i", 0, 0, 0.3535], ["Fe", "4a", 0, 0, 0], ["Fe", "8f", 0.25, 0.25, 0.25], ["Ir", "8e", 0.25, 0.25, 0], ["B", "16m", 0, 0.1592, 0.1398]], "relaxed_in": "r²SCAN", "starting_structure": "a calculated one from the Open Quantum Materials Database"}, "ground_state": {"method": "r²SCAN", "program": "our DFT code", "energy_above_hull_meV_per_atom": 91, "magnetic_order": "antiferromagnetic"}, "run_times": {"this_property": ["Our DFT code, r²SCAN single point with Bader charges (22 atoms, 360 k-points, spin-polarised): 93 s on 16 vCPUs (AMD EPYC)."]}}